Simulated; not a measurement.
{"formula": "Sr2YbMoO6", "space_group": "P2_1/c", "property": "a calculation that gave no result", "of": {"calculation": "a core-hole calculation", "settings": {"element": "Sr", "functional": "hse06"}}, "method": {"name": "a core-hole calculation in HSE06, for the crystal as relaxed in r²SCAN+U (U = 2.7 eV on Mo)", "program": "dft"}, "notes": ["The remaining notes are on the crystal's structure and ground state.", "r²SCAN binds trivalent Yb too weakly, by about 0.6 eV for each Yb atom beyond its usual error, and divalent YbCl₂ by 0.4, in our tests against measurement. It also puts Yb's filled 4f levels too high, which narrows the gap of a compound of divalent Yb or closes it.", "Beside the open 4f shell of trivalent Ce, Eu or Yb, the gap in r²SCAN+U usually opens at the 4f levels, and was 4 to 8 times too narrow in our tests on five oxides.", "r²SCAN+U can choose the wrong magnetic order, or give one to a crystal that really has none."], "caution": "The crystal's structure or ground state is in some doubt; see the notes after the results.", "structure": {"cell": {"a": 5.761, "b": 5.788, "c": 9.974, "beta": 124.74}, "sites": [["Sr", "4e", 0.2569, 0.0343, 0.752], ["Yb", "2a", 0, 0, 0], ["Mo", "2d", 0.5, 0, 0.5], ["O", "4e", 0.1894, 0.0174, 0.2632], ["O", "4e", 0.2681, 0.694, 0.0354], ["O", "4e", 0.3421, 0.2229, 0.0401]], "relaxed_in": "r²SCAN+U (U = 2.7 eV on Mo)", "starting_structure": "a calculated one from the Open Quantum Materials Database"}, "ground_state": {"method": "r²SCAN+U", "program": "dft", "energy_above_hull_meV_per_atom": 0, "magnetic_order": "ferrimagnetic"}, "notes_on_the_results": {"notes": ["The electrons did not reach self-consistency.", "The remaining notes are on the crystal's structure and ground state.", "A further run with spin–orbit coupling ended with markedly other moments than the ground state's, which may or may not be the coupling's doing."]}, "run_times": {"this_calculation": ["HSE06 single point (20 atoms, 36 k-points, spin-polarised): 37 min on 16 vCPUs (AMD EPYC).", "PBEsol+U DFPT permittivity and Born charges with their ground state, with its SCF unconverged (20 atoms, 108 k-points, spin-polarised): 2.0 min on 16 vCPUs (AMD EPYC).", "PBEsol+U DFPT permittivity and Born charges with their ground state (20 atoms, 108 k-points, 144-point k-mesh for the field's response in a reduced basis, spin-polarised): 12 min on 16 vCPUs (AMD EPYC).", "pydefect, image-charge correction: 2 s on 4 vCPUs (AMD EPYC).", "HSE06 ΔSCF core-level binding energy from a ground state and a core-hole run, with its SCF unconverged (80 atoms, 9 k-points, spin-polarised): 11 min on 32 vCPUs (Intel Xeon).", "Together these used 20 vCPU-hours."]}}